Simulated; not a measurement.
{"formula": "Sr2ZnMoO6", "space_group": "Fm-3m", "property": "band gap under pressure", "method": {"name": "r²SCAN, from cells of slightly less and more volume with the shape and atoms relaxed, at 0 K", "program": "dft", "known_error": "In our tests of r²SCAN on nine mostly stiff crystals without moments, the gap's dE/d ln V was on average 1.0 eV from the measured one and its dE/dP 7 meV per GPa, though a soft crystal's error per GPa can be many times that."}, "notes": ["The remaining notes are on the crystal's structure and ground state.", "A real form can lie above another if it is made at high pressure or temperature. DFT can also misrank two forms, as r²SCAN puts rutile above anatase, and hcp Co above bcc.", "The gap in r²SCAN is typically 20 to 30% too narrow, by our tests."], "caution": "Some of these results are doubtful; see the notes after them.", "values": {"gap_slope_with_pressure_meV_per_GPa": -16.6, "gap_slope_with_log_volume_eV": 2.51, "least_direct_gap_slope_with_log_volume_eV": null, "hydrostatic_bulk_modulus_GPa": 152}, "structure": {"cell": {"a": 7.927}, "sites": [["Sr", "8c", 0.25, 0.25, 0.25], ["Zn", "4a", 0, 0, 0], ["Mo", "4b", 0.5, 0.5, 0.5], ["O", "24e", 0.2594, 0, 0]], "relaxed_in": "r²SCAN", "starting_structure": "a calculated one from the Materials Project"}, "ground_state": {"method": "r²SCAN", "program": "dft", "energy_above_hull_meV_per_atom": 13, "band_gap_eV": 2.38, "magnetic_order": "none"}, "notes_on_the_results": {"notes": ["With 2% less and more volume (steps of 0.02 in ln V), and the shape and atoms relaxed, the pressure changes by +3.18 and −2.89 GPa, which is a bulk modulus of 152 GPa.", "The r²SCAN gap changes by −52 meV when squeezed and by +48 meV when stretched, so dE/d ln V is 2.51 eV and dE/dP is −16.6 meV per GPa.", "The least direct gap changes by −43 meV when squeezed and by 0 meV when stretched. Those make no single slope. The squeezed side alone gives a dE/d ln V of 2.13 eV and the stretched side 0.01, and neither counts as a result.", "The remaining notes are on the crystal's structure and ground state.", "Another structure of this formula, a measured one (COD 1563082) in space group I4/m, lies 11 meV per atom below the crystal."]}, "run_times": {"this_property": ["r²SCAN relaxation in a fixed cell, 3 runs (10 atoms, 7×7×7 k-mesh): from 9 s (1 step) to 13 s (3 steps) on 4 vCPUs (AMD EPYC), summing to 34 s.", "r²SCAN single point with band energies, 3 runs (10 atoms, 4×4×4 k-mesh): from 6 s (bands at 22 k-points) to 6 s (bands at 24 k-points) on 4 vCPUs (AMD EPYC), summing to 18 s.", "Together these used 3.5 vCPU-minutes."]}}